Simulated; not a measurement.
{"formula": "Co2CrGe", "space_group": "Fm-3m", "property": "relaxed structure and formation energy", "method": {"name": "r²SCAN", "program": "dft", "known_error": "On magnetic metals in our tests, it missed measured formation enthalpies by 0.08 eV per atom and volumes by 2% on average. Its competing phases and elements may have used one too. Put on one zero, their energies agreed within 0.13 meV per atom in nine of ten, but about one magnetic run in fifty ended in another state."}, "notes": ["A learned potential took the relaxation's first steps, and DFT finished it. No distortion of lower symmetry was looked for, except any that an order of spins or orbitals brings, so the crystal may be unstable against one.", "The hull is built from a list of measured and predicted phases of these elements, in the same method. Most of those were relaxed by a learned potential and then loosely by DFT, which in a few left the potential's cell as it was.", "In our tests the cohesive energies of 22 transition metals missed by 0.4 eV per atom on average, and a compound carries its elements' errors in proportion.", "The states at the Fermi level are averaged over about 0.1 eV.", "Our list of phases has no other structure of this formula, so none was compared.", "The relaxed crystal is itself among the listed phases, one from the Materials Project.", "r²SCAN puts the magnetic metals Cr, Fe and Co too low in energy beside many of their compounds, so one that has been made can seem unstable, most of all where that element is among its competing phases. In our tests, the formation energies of CoSb, Co₂P, Zr₂Co, HfCo₂, FeGe, FeSi and Cr₃Si lay about 0.1 to 0.2 eV per atom above measured ones, but those of Pt's alloys with Cr or Fe (CrPt₃, FePt, FePt₃ and Fe₃Pt) lay about as far below.", "r²SCAN can give a metal moments that are too large, or that the real one lacks, and can choose the wrong order."], "structure": {"cell": {"a": 5.688}, "sites": [["Co", "8c", 0.25, 0.25, 0.25], ["Cr", "4a", 0, 0, 0], ["Ge", "4b", 0.5, 0.5, 0.5]], "relaxed_in": "r²SCAN", "before_relaxation": {"source": "a calculated one from the Open Quantum Materials Database", "space_group": "Fm-3m", "cell": {"a": 5.751}, "sites": [["Co", "8c", 0.25, 0.25, 0.25], ["Cr", "4a", 0, 0, 0], ["Ge", "4b", 0.5, 0.5, 0.5]]}}, "values": {"formation_energy_eV_per_atom": -0.097, "energy_above_hull_meV_per_atom": 0, "cohesive_energy_eV_per_atom": 4.3, "band_gap_eV": 0.0, "states_at_fermi_level_per_eV_per_atom": 0.49, "unenhanced_sommerfeld_coefficient_mJ_per_K2_per_mol_of_atoms": 1.15, "density_g_per_cm3": 8.75, "volume_Å3_per_atom": 11.5, "magnetic_order": "ferromagnetic", "kind_of_order_is_decided_in_this_method": true, "net_moment_μB_per_formula_unit": 4.0, "dimensions_of_bonding": 3, "is_polar": false, "nearest_neighbours_Å": {"Co–Cr": 2.46, "Co–Ge": 2.46}, "neighbours": {"Co": "4 Ge at 2.46 Å, 4 Cr at 2.46 Å and 6 Co at 2.84 Å", "Cr": "8 Co at 2.46 Å and 6 Ge at 2.84 Å", "Ge": "8 Co at 2.46 Å and 6 Cr at 2.84 Å"}, "lowest_mixture_of_other_formulas": [{"formula": "CrCoGe", "space_group": "Pnma", "share_of_atoms": 0.75, "formation_energy_eV_per_atom": -0.124, "structure_is_by_analogy": true}, {"formula": "Co", "share_of_atoms": 0.25}], "energy_above_that_mixture_meV_per_atom": -3}, "notes_on_the_results": {"notes": ["The formation energy is relative to ferromagnetic fcc Co (lower in r²SCAN than its usual form), antiferromagnetic bcc Cr and diamond Ge.", "The CrCoGe in the mixture lies 41 meV per atom below a measured form, which is in space group P6_3/mmc (COD 8101260)."]}, "run_times": {"relaxation_and_ground_state": ["The learned potential PET-OMat, first guess at the structure, which DFT may not use (4 atoms): 9 s on 4 vCPUs (AMD EPYC).", "r²SCAN single point, 9 runs: from 6 s (4 atoms, 6×6×6 k-mesh, spin-polarised) to 17 s (8 atoms, 864 k-points, spin-polarised) on 4 vCPUs (AMD EPYC), summing to 94 s.", "r²SCAN single point (16 atoms, 256 k-points, spin-polarised, light settings): 14 s on 16 vCPUs (AMD EPYC).", "r²SCAN relaxation (4 atoms, 9×9×9 k-mesh, spin-polarised, 5 steps): 10 s on 4 vCPUs (AMD EPYC).", "r²SCAN relaxation, 2 runs (spin-polarised): 8 s (4 atoms, 17×17×17 k-mesh, 4 steps) and 10 s (8 atoms, 500 k-points, 7 steps) on 16 vCPUs (AMD EPYC).", "r²SCAN single point (4 atoms, 1,024 k-points, spin-polarised, light settings): 17 s on 4 vCPUs (AMD EPYC).", "r²SCAN single point with band energies, 2 runs (4 atoms, 17×17×17 k-mesh, spin-polarised): 12 s (bands at 5 k-points) and 19 s (bands at 145 k-points) on 4 vCPUs (AMD EPYC).", "Together these used 19 vCPU-minutes."]}}